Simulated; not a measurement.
{"material": "La(001) on N-ended Ta₂N(11−21) (ε-Fe₂N structure)", "family": "metal films on ceramics with which they would react", "design": {"metal": "La(001)", "substrate": "Ta2N(11-21):N"}, "interface": "La(001) on N-ended Ta₂N(11−21) (ε-Fe₂N structure)", "metal_structure": "fcc", "model": "A clean film on a clean face, at 0 K. It is strained to a common cell with at least six of its atoms to a layer, and never to a smaller one or a multiple of that, even where the two lattices match, so it usually meets the face at many different sites. The work of adhesion is the work to part them, or twice the metal's surface energy if that is less. The contact angle follows from it by the Young–Dupré equation.", "method": "r²SCAN+rVV10 with PAW at 450 eV, in the DFT code. The learned potential PET-MAD searched for the face's reconstruction and the film's placing, and DFT relaxed the lowest that it found, with the ceramic's lower half held and the film's outer layers rigid. There is no dipole correction. Each material's crystal and surface energy, and an insulator's band edges, were calculated once beforehand, and aren't among this design's timed runs.", "check_against_measurements": {"summary": "This method failed its check. On 45 pairs that would react, changes in the work of adhesion were 1.3 J/m² from those of liquid drops, mostly read at second hand, where 0.45 was allowed and predicting none gives 0.94. Under half of the large changes had the right sign. The drops' works were divided by 0.78, for temperature. A real drop lies on the products of its reaction, while this film lies on the unreacted crystal. The angle was not scored, and the height and any barrier are unchecked.", "properties": {}}, "known_limit": "The work to part is the strained film's, while the metal's surface energy is the unstrained one. The contact angle, the cap on the work of adhesion and any interface energy therefore mix the two, and may be biased where the strain changes the film's area by over 5%, as it does in this cell. The size of that bias wasn't calculated.", "warnings": ["This face's ending names its highest atoms, or an ionic crystal's highest cation, which needn't make up its whole outer plane."], "caution": "Some of these results are doubtful; see the notes after them.", "work_of_adhesion_J_per_m2": 1.68, "work_to_part_J_per_m2": 2.61, "work_to_part_before_sides_relax_J_per_m2": 3.25, "work_to_part_by_PET_MAD_J_per_m2": 2.17, "given_back_as_sides_relax_J_per_m2": {"film": 0.28, "ceramic": 0.36}, "contact_angle_degrees": 0, "metal_surface_energy_J_per_m2": 0.84, "ceramic_surface_energy_mean_of_both_faces_J_per_m2": 2.89, "first_layer_above_highest_ceramic_atom_angstrom": 1.5, "first_layer_to_nearest_ceramic_atom": {"La–Ta": {"least_angstrom": 3.05, "mean_angstrom": 3.17, "film_atoms": 8, "film_atoms_near_the_least": 8, "near_means_within_angstrom": 0.35}, "La–N": {"least_angstrom": 2.52, "mean_angstrom": 2.61, "film_atoms": 8, "film_atoms_near_the_least": 8, "near_means_within_angstrom": 0.35}}, "in_the_top_angstrom_of_a_cell_of_the_bare_face": "4 N and 3 Ta", "area_angstrom2": 102.1, "film_principal_strains": [-0.0062, -0.0611], "angle_as_laid_between_film_shortest_in_plane_bond_and_face_shortest_repeat_degrees": 0.0, "k_mesh": [4, 2, 1], "crystals": ["Ta₂N is indexed in P-31m, with a = 5.279 Å, c = 4.921 Å, as DFT relaxed it. It started from the Materials Project's entry mp-1079438, which PET-MAD relaxed first."], "structure_relaxed_by_PET_MAD": {"cell_angstrom": [[7.217, 0.0, 0.0], [2.849, 14.149, 0.0], [0.0, 0.0, 29.454]], "elements": ["Ta", "Ta", "Ta", "Ta", "Ta", "Ta", "N", "N", "Ta", "Ta", "Ta", "Ta", "Ta", "Ta", "N", "N", "N", "N", "Ta", "Ta", "Ta", "Ta", "Ta", "Ta", "N", "N", "Ta", "Ta", "Ta", "Ta", "Ta", "Ta", "N", "N", "N", "N", "Ta", "Ta", "Ta", "Ta", "Ta", "Ta", "N", "N", "Ta", "Ta", "Ta", "Ta", "Ta", "Ta", "N", "N", "N", "N", "Ta", "Ta", "Ta", "Ta", "Ta", "Ta", "N", "N", "Ta", "Ta", "Ta", "Ta", "Ta", "Ta", "N", "N", "N", "N", "La", "La", "La", "La", "La", "La", "La", "La", "La", "La", "La", "La", "La", "La", "La", "La", "La", "La", "La", "La", "La", "La", "La", "La", "La", "La", "La", "La", "La", "La", "La", "La"], "positions_angstrom": [[5.106, 4.09, 5.674], [6.53, 11.165, 5.674], [3.019, 6.564, 5.656], [4.444, 13.639, 5.656], [6.937, 1.785, 5.663], [8.361, 8.86, 5.663], [1.862, 1.575, 5.519], [3.287, 8.65, 5.519], [2.045, 3.654, 5.948], [3.469, 10.729, 5.948], [3.994, 1.327, 5.938], [5.418, 8.402, 5.938], [7.42, 6.055, 5.875], [8.844, 13.13, 5.875], [7.181, 3.943, 5.5], [8.605, 11.017, 5.5], [3.555, 4.91, 6.831], [4.979, 11.984, 6.831], [1.729, 1.43, 7.822], [3.154, 8.504, 7.822], [7.042, 3.779, 7.852], [8.466, 10.854, 7.852], [5.095, 6.152, 7.803], [6.52, 13.227, 7.803], [7.208, 5.921, 7.96], [8.632, 12.996, 7.96], [5.968, 0.986, 8.215], [7.393, 8.061, 8.215], [2.098, 5.686, 8.199], [3.522, 12.761, 8.199], [4.06, 3.332, 8.212], [5.484, 10.407, 8.212], [3.608, 6.893, 9.187], [5.033, 13.968, 9.187], [7.47, 2.177, 9.187], [8.894, 9.252, 9.187], [7.084, 5.798, 10.13], [8.456, 12.853, 10.134], [3.63, 1.093, 10.188], [5.086, 8.152, 10.19], [1.717, 3.406, 10.185], [3.137, 10.443, 10.19], [3.837, 3.194, 10.412], [5.257, 10.248, 10.416], [4.093, 5.287, 10.541], [5.467, 12.346, 10.526], [5.965, 2.89, 10.557], [7.394, 9.962, 10.585], [0.658, 0.54, 10.482], [2.111, 7.607, 10.529], [7.633, 4.104, 13.864], [9.007, 11.331, 13.864], [5.679, 6.553, 11.493], [7.004, 13.635, 11.476], [3.701, 2.963, 12.588], [5.095, 10.044, 12.602], [1.787, 5.322, 12.678], [3.053, 12.464, 12.519], [5.642, 0.665, 12.469], [7.167, 7.718, 12.505], [0.543, 0.392, 12.639], [2.059, 7.469, 12.717], [0.812, 2.475, 12.69], [2.3, 9.588, 12.803], [2.64, 0.14, 12.871], [4.162, 7.216, 12.848], [6.026, 4.836, 12.754], [7.34, 11.943, 12.767], [4.152, 1.321, 13.881], [5.716, 8.43, 13.819], [3.876, 5.086, 12.78], [5.161, 12.166, 12.754], [9.392, 2.292, 15.447], [13.088, 2.639, 15.299], [11.168, 5.18, 15.503], [11.34, 8.536, 15.75], [11.389, 12.016, 15.306], [7.505, 6.047, 15.475], [14.656, 9.72, 15.276], [15.038, 13.439, 15.373], [7.276, 0.295, 18.168], [10.714, 0.257, 18.443], [9.242, 3.821, 18.437], [9.756, 7.628, 18.394], [9.038, 11.281, 18.524], [13.086, 3.58, 18.414], [13.456, 7.287, 18.473], [12.61, 10.807, 18.298], [8.086, 2.096, 21.339], [11.694, 2.096, 21.339], [11.504, 5.633, 21.339], [11.314, 9.17, 21.339], [11.125, 12.708, 21.339], [7.896, 5.633, 21.339], [14.923, 9.17, 21.339], [14.733, 12.708, 21.339], [6.377, 0.327, 23.954], [9.985, 0.327, 23.954], [9.795, 3.864, 23.954], [9.605, 7.402, 23.954], [9.415, 10.939, 23.954], [13.403, 3.864, 23.954], [13.214, 7.402, 23.954], [13.024, 10.939, 23.954]]}, "structure_relaxed_by_DFT": {"cell_angstrom": [[7.217, 0.0, 0.0], [2.849, 14.149, 0.0], [0.0, 0.0, 29.454]], "elements": ["Ta", "Ta", "Ta", "Ta", "Ta", "Ta", "N", "N", "Ta", "Ta", "Ta", "Ta", "Ta", "Ta", "N", "N", "N", "N", "Ta", "Ta", "Ta", "Ta", "Ta", "Ta", "N", "N", "Ta", "Ta", "Ta", "Ta", "Ta", "Ta", "N", "N", "N", "N", "Ta", "Ta", "Ta", "Ta", "Ta", "Ta", "N", "N", "Ta", "Ta", "Ta", "Ta", "Ta", "Ta", "N", "N", "N", "N", "Ta", "Ta", "Ta", "Ta", "Ta", "Ta", "N", "N", "Ta", "Ta", "Ta", "Ta", "Ta", "Ta", "N", "N", "N", "N", "La", "La", "La", "La", "La", "La", "La", "La", "La", "La", "La", "La", "La", "La", "La", "La", "La", "La", "La", "La", "La", "La", "La", "La", "La", "La", "La", "La", "La", "La", "La", "La"], "positions_angstrom": [[5.106, 4.09, 5.674], [6.53, 11.165, 5.674], [3.019, 6.564, 5.656], [4.444, 13.639, 5.656], [6.937, 1.785, 5.663], [8.361, 8.86, 5.663], [1.862, 1.575, 5.519], [3.287, 8.65, 5.519], [2.045, 3.654, 5.948], [3.469, 10.729, 5.948], [3.994, 1.327, 5.938], [5.418, 8.402, 5.938], [7.42, 6.055, 5.875], [8.844, 13.13, 5.875], [7.181, 3.943, 5.5], [8.605, 11.017, 5.5], [3.555, 4.91, 6.831], [4.979, 11.984, 6.831], [1.729, 1.43, 7.822], [3.154, 8.504, 7.822], [7.042, 3.779, 7.852], [8.466, 10.854, 7.852], [5.095, 6.152, 7.803], [6.52, 13.227, 7.803], [7.208, 5.921, 7.96], [8.632, 12.996, 7.96], [5.968, 0.986, 8.215], [7.393, 8.061, 8.215], [2.098, 5.686, 8.199], [3.522, 12.761, 8.199], [4.06, 3.332, 8.212], [5.484, 10.407, 8.212], [3.608, 6.893, 9.187], [5.033, 13.968, 9.187], [7.47, 2.177, 9.187], [8.894, 9.252, 9.187], [7.054, 5.777, 10.118], [8.458, 12.853, 10.114], [3.645, 1.082, 10.177], [5.084, 8.148, 10.177], [1.717, 3.405, 10.186], [3.138, 10.46, 10.211], [3.828, 3.18, 10.425], [5.248, 10.243, 10.436], [4.054, 5.287, 10.541], [5.465, 12.349, 10.518], [5.952, 2.894, 10.556], [7.378, 9.968, 10.568], [0.679, 0.548, 10.497], [2.123, 7.631, 10.518], [7.636, 4.194, 13.812], [9.041, 11.373, 13.842], [5.638, 6.551, 11.47], [7.029, 13.62, 11.458], [3.678, 2.952, 12.606], [5.088, 10.039, 12.626], [1.722, 5.376, 12.579], [3.064, 12.471, 12.507], [5.663, 0.686, 12.437], [7.127, 7.771, 12.417], [0.585, 0.396, 12.678], [2.043, 7.48, 12.694], [0.83, 2.504, 12.707], [2.314, 9.585, 12.824], [2.666, 0.106, 12.83], [4.141, 7.213, 12.856], [5.99, 4.821, 12.702], [7.376, 11.894, 12.7], [4.206, 1.268, 13.842], [5.751, 8.355, 13.83], [3.805, 5.081, 12.732], [5.175, 12.152, 12.722], [9.404, 1.864, 15.452], [13.052, 2.73, 15.223], [10.896, 5.111, 15.325], [11.309, 8.684, 15.7], [11.503, 11.995, 15.266], [7.238, 6.272, 15.261], [14.661, 9.783, 15.231], [15.127, 13.397, 15.316], [6.632, 0.164, 18.455], [10.166, 0.207, 18.587], [9.7, 3.812, 18.642], [9.483, 7.296, 18.601], [9.479, 10.841, 18.668], [13.362, 3.768, 18.573], [13.14, 7.242, 18.575], [13.114, 10.866, 18.494], [8.123, 1.998, 21.11], [11.731, 1.998, 21.11], [11.541, 5.535, 21.11], [11.351, 9.073, 21.11], [11.162, 12.61, 21.11], [7.933, 5.535, 21.11], [14.96, 9.073, 21.11], [14.77, 12.61, 21.11], [6.414, 0.229, 23.725], [10.022, 0.229, 23.725], [9.832, 3.767, 23.725], [9.642, 7.304, 23.725], [9.452, 10.841, 23.725], [13.44, 3.767, 23.725], [13.25, 7.304, 23.725], [13.061, 10.841, 23.725]]}, "work_of_adhesion_is_capped": "The calculated work to part is larger than the metal's own work of cohesion, so the work of adhesion is the latter. The work to part is the interface's, and a margin of under about 0.1 J/m² doesn't settle which would break first.", "notes_on_the_results": {"warnings": ["The first layer's atoms have moved sideways against one another by 0.9 Å in rms, so that layer has turned or rearranged under the rest of the film, and the results are for that structure. In PET-MAD this placing takes 2.17 J/m² to part, against a median of 2.12 for all 16.", "The ceramic's top, from which the height is taken, is at its highest N, and 0.24 Å above the bare face's. Of the atoms in its outer 1 Å, 4 of 8 N have risen by 0.21 to 0.24 Å, 2 of 8 Ta have risen by 0.11 to 0.15 Å and 4 of 8 N have sunk by 0.12 to 0.15 Å. The rest have kept their heights within 0.1 Å.", "By PET-MAD's energies of known phases, these two would react, by 0.04 eV an atom. This is their contact before any new phase has grown."]}, "run_times": ["search of a film's placings with PET-MAD (104 atoms): 97 s on 16 vCPUs (AMD EPYC).", "r²SCAN+rVV10 relaxation of a slab, 5 runs (32 to 104 atoms): 93 to 1,116 s each on 16 vCPUs (AMD EPYC, Intel Xeon)."]}